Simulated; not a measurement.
{"formula": "La2MnIr3As4", "space_group": "P-4m2", "property": "Bader charges", "method": {"name": "r²SCAN, with Bader's analysis of the density", "program": "our DFT code", "known_error": "In our tests on over 100 crystals, our DFT code's and VASP's mean charges of an element differed by 0.01 e in the median, and by about 0.3 e at most, in perchlorates, where our DFT code's match a calculation with all the electrons."}, "notes": ["Sites are numbered by element in the order of the structure's list, and are given only where an element's atoms differ by 0.05 e or more.", "A Bader charge is not an oxidation state: in a salt it's usually smaller, and in an alloy it also counts how the atoms share the space.", "Our own script averages the atoms' charges, and gives any maximum of the density on a bond between two like atoms of a non-metal or metalloid to those atoms.", "Electrons between the atoms, as in an electride, count as an atom's unless the density has a maximum there.", "The values leave out spin–orbit coupling.", "The remaining notes are on the crystal's structure and ground state.", "r²SCAN can give a metal moments that are too large, or that the real one lacks, and can choose the wrong order."], "values": {"mean_charges_e": {"La": 1.6, "Mn": 0.75, "Ir": -0.87, "As": -0.34}, "charges_of_unlike_sites_e": {"Ir1": -0.91, "Ir2": -0.84, "As1": -0.03, "As2": -0.04, "As3": -0.64}, "mean_basin_volumes_Å3": {"La": 20.8, "Mn": 13.1, "Ir": 21.4, "As": 17.9}}, "structure": {"cell": {"a": 4.348, "c": 10.078}, "sites": [["La", "2g", 0, 0.5, 0.2582], ["Mn", "1a", 0, 0, 0], ["Ir", "1b", 0.5, 0.5, 0], ["Ir", "2g", 0, 0.5, 0.6134], ["As", "1c", 0.5, 0.5, 0.5], ["As", "1d", 0, 0, 0.5], ["As", "2g", 0, 0.5, 0.8618]], "relaxed_in": "r²SCAN", "starting_structure": "a calculated one from the Alexandria database"}, "ground_state": {"method": "r²SCAN", "program": "our DFT code", "energy_above_hull_meV_per_atom": 85, "magnetic_order": "antiferromagnetic"}, "run_times": {"this_property": ["Our DFT code, r²SCAN single point with Bader charges (20 atoms, 240 k-points, spin-polarised): 57 s on 16 vCPUs (AMD EPYC)."]}}